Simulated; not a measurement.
{"formula": "NiIr2Ga3", "space_group": "P-3m1", "property": "magnetic ground state among collinear orders", "method": {"name": "r²SCAN", "program": "dft", "known_error": "On metals of V to Ni other than oxides and halides in our tests, it told rightly whether a magnet has a net moment or is an antiferromagnet in 82 of 96, made strong magnets' net moments 14% too large on average, and gave moments to 13 of 22 that have no magnetic order. Its competing phases and elements may have used any of our builds. Put on one zero, their energies agreed within 0.13 meV per atom in nine of ten, but about one magnetic run in fifty ended in another state."}, "notes": ["The moments are spins alone, and a site's is that within a sphere whose radius is about 0.4 of its atom's shortest bond.", "A label such as Ir2 counts that element's sites, in the structure's order.", "The values with spin–orbit coupling rest on a further run, with no atom moved and the spins started along c. All the others leave it out.", "Plain r²SCAN's moments in the antiferromagnetic metals that we tested were about right where the measured ones are large, but 1 to 2 μB too high where those are about 2 μB or less. Plain r²SCAN also gives moments, small or large, to many metals that have no magnetic order."], "caution": "Some of these results are doubtful; see the notes after them.", "structure": {"cell": {"a": 4.225, "c": 10.389}, "sites": [["Ni", "2d", "1/3", "2/3", 0.1712], ["Ir", "1a", 0, 0, 0], ["Ir", "1b", 0, 0, 0.5], ["Ir", "2d", "1/3", "2/3", 0.6692], ["Ga", "2c", 0, 0, 0.2448], ["Ga", "2d", "1/3", "2/3", 0.412], ["Ga", "2d", "1/3", "2/3", 0.9175]], "relaxed_in": "r²SCAN", "starting_structure": "a calculated one from the Alexandria database"}, "values": {"magnetic_order": "antiferromagnetic", "kind_of_order_is_decided_in_this_method": true, "net_moment_μB_per_formula_unit": 0.0, "site_moments_μB": {"Ni": [0.34, -0.34], "Ir2": [0.08, -0.08], "Ir3": [0.12, -0.12]}, "with_spin_orbit": {"sizes_of_spin_moments_μB": {"Ni": 0.36}}, "without_it_on_the_same_k_points": {"sizes_of_spin_moments_μB": {"Ni": 0.37}}, "list_of_orders": [{"order": "the ground state's order (spins opposed in none of the Ni–Ni pairs at 4.22 Å, all at 4.31 Å and none at 7.25 Å)", "energy_meV_per_magnetic_atom": -6.5}, {"order": "spins opposed in none of the Ni–Ni pairs at 4.22 Å, all at 4.31 Å and all at 7.25 Å", "energy_meV_per_magnetic_atom": -3.8}, {"order": "no moments", "energy_meV_per_magnetic_atom": 0}]}, "ground_state": {"method": "r²SCAN", "program": "dft", "energy_above_hull_meV_per_atom": 57}, "notes_on_the_results": {"notes": ["By their coarse meshes of k-points, the list's energies can be several meV off.", "Another structure of this formula, one from Alexandria in space group P4/mmm, lies 20 meV per atom below the crystal.", "Spins are parallel out to 4.22 Å, and opposed in all of the Ni–Ni pairs at 4.31 Å and in all at 6.04 Å. The spins form (001) layers 3.6 to 6.8 Å apart, two up and two down. Only some starts reach its moments, and DFT often gives such a metal moments that the real one lacks, so this one's may not be real.", "This is the lowest state found from ten collinear starts. The list's distances and energies, per Ni, are from rougher runs with fewer k-points, on the structure relaxed from parallel spins. With the full k-points, and relaxed only where that promised a gain, this state lies 7.4 meV per Ni below the state without moments. Relaxing this order promised next to no gain, so its structure is the one to which the parallel start relaxed."]}}